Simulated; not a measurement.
{"formula": "Ta7Fe6", "space_group": "R-3m", "property": "orbital make-up of the electronic states", "method": {"name": "r²SCAN, with Löwdin's projections of the states", "program": "our DFT code", "known_error": "In our tests on 61 crystals, our DFT code and VASP agreed within 0.05 eV on a centre and 1 point on a share nine times in ten, but another choice of orbitals often changes a share by 10 to 60% of itself, and typically moves a centre by 0.1 eV, or by 0.3 for an early metal's d and 0.7 for a metal's p."}, "notes": ["Our DFT code projects the states on free atoms' orbitals, made orthogonal by Löwdin's method, and our own script averages over energy, so counts and shares are approximate.", "A shell's centre is the mean energy of the middle 80% of its filled states, over all its element's atoms, and its marks are the means around their 10% and 90% points. Its count includes its share of the bonds, so a formally empty shell has one too.", "Energies are from the Fermi level, and states are counted down to −12 eV, or −17 for Ta 5d. A shell may have gaps between its marks, so its centre is a mean and needn't be a level. Weight in a distant band can pull a mark far out, and the centre too.", "Densities of states are of both spins, and are converged to about 5%, except beside narrow peaks and in dips. Those at the Fermi level are averaged over about 0.1 eV, so beside a steep edge they take in its tail.", "The rest of the states lies in shells that aren't named, such as most elements' outer s, or in no orbital, as between the atoms. Most metals' empty p shells aren't projected on, so their neighbours' counts and shares take in part of that weight.", "These states are calculated without spin–orbit coupling, which would split Ta 5d.", "The remaining notes are on the crystal's structure and ground state.", "r²SCAN can give a metal moments that are too large, or that the real one lacks, and can choose the wrong order."], "values": {"filled_shells": {"Ta 5d": {"electrons_per_atom": 4.1, "centre_eV": -2.27, "lower_mark_eV": -4.6, "upper_mark_eV": -0.5}, "Fe 3d": {"electrons_per_atom": 6.7, "centre_eV": -2.56, "lower_mark_eV": -4.4, "upper_mark_eV": -0.9}}, "states_at_the_fermi_level_per_eV_per_atom": 0.72, "mean_states_per_eV_per_atom_in_ranges_from_the_fermi_level": {"−1.5 to 0 eV": 1.12, "−0.3 to 0 eV": 0.74, "0 to 0.3 eV": 0.6, "0 to 1.5 eV": 0.91}, "shares_at_the_fermi_level_percent": {"Ta 5d": 50, "Fe 3d": 37, "the rest": 13}, "states_at_the_fermi_level_per_eV_per_atom_of_its_element": {"Ta 5d": 0.67, "Fe 3d": 0.57}}, "structure": {"cell": {"a": 4.928, "c": 27.499}, "sites": [["Ta", "3a", 0, 0, 0], ["Ta", "6c", 0, 0, 0.1667], ["Ta", "6c", 0, 0, 0.3491], ["Ta", "6c", 0, 0, 0.4526], ["Fe", "18h", 0.1642, 0.8358, 0.7443]], "relaxed_in": "r²SCAN", "starting_structure": "a calculated one from the Materials Project"}, "ground_state": {"method": "r²SCAN", "program": "our DFT code", "energy_above_hull_meV_per_atom": 0, "magnetic_order": "antiferromagnetic"}, "notes_on_the_results": {"notes": ["Within 1.5 eV of the Fermi level the density of states, per eV and atom and averaged over about 0.1 eV, is highest (1.86) at −1.30 eV. Within 1.5 eV of the Fermi level it is lowest (0.59) at +0.15 eV."]}, "run_times": {"this_property": ["Our DFT code, r²SCAN single point with density of states (13 atoms, 9×9×9 k-mesh, 16×16×16 k-mesh for the density of states, spin-polarised): 3.5 min on 16 vCPUs (AMD EPYC)."]}}